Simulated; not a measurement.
{"formula": "GaN", "space_group": "P6_3mc", "property": "a dopant's or impurity's charge states, levels and formation energy", "of": {"defect": "interstitial F"}, "series": ["Guests between the atoms in GaN (P6_3mc)", "F between the atoms in different crystals"], "results": {"HSE06": {"method": {"name": "HSE06 supercell at one k-point, with the atoms relaxed from where r²SCAN left them after a search in PBEsol, and from the structures that were supplied afterwards, and corrected for its size, with r²SCAN's changes of energy in a larger supercell of 140 atoms", "program": "Our DFT code, after the semilocal runs in VASP 6.6.1, with our own scripts for the search, the relaxations and the size correction", "known_error": "As it's run here, against 9 measured levels of interstitials (all in Si or Ge), this method was 0.13 eV off on average, or 12% of the gap (28% at worst), where guessing mid-gap is 26% off. Any that it didn't find in the gap (2) count as at its edge. That missed our pass mark, since it lacked over a fifth of the levels. It gave no value for 1 more. The tests of the method as it's run here weren't blind: the calculation, and our rules for which values count, were refined after results on those cases had been seen, though nothing was fitted to them."}, "values": {"host_band_gap_eV": 3.21, "stable_charges": null, "transition_levels": [{"charges": "+2/-1", "above_valence_band_eV": null, "below_conduction_band_eV": null}]}}, "DD-RSH-CAM": {"method": {"name": "DD-RSH-CAM supercell at one k-point, with the atoms relaxed from where r²SCAN left them after a search in PBEsol, and from the structures that were supplied afterwards, and corrected for its size, with r²SCAN's changes of energy in a larger supercell of 140 atoms", "program": "Our DFT code, after the semilocal runs in VASP 6.6.1, with our own scripts for the search, the relaxations and the size correction", "known_error": "As it's run here, against 9 measured levels of interstitials (all in Si or Ge), this method was 0.23 eV off on average, or 20% of the gap (54% at worst), and mostly too high, where guessing mid-gap is 26% off. Any that it didn't find in the gap (2) count as at its edge. That missed our pass mark, since it lacked over a fifth of the levels. It gave no value for 1 more. The tests of the method as it's run here weren't blind: the calculation, and our rules for which values count, were refined after results on those cases had been seen, though nothing was fitted to them."}, "values": {"host_band_gap_eV": 3.63, "stable_charges": null, "transition_levels": [{"charges": "+2/-1", "above_valence_band_eV": null, "below_conduction_band_eV": null}]}}}, "agreement": "No functional gave this defect settled charges or levels, so there are none to compare.", "formation_energy_from_the_elements_in_mid_gap": {"about": "The guest comes from its element at 0 K, and any atom that it replaces returns to its own, so no compound limits their chemical potentials. The Fermi level is in the middle of HSE06's gap, and each method has its own lowest charge there. The elements have r²SCAN's structures and magnetic orders in each method, but for weak moments and moves worth under 0.05 eV, and any change that r²SCAN found in a larger supercell is added in each. Unless it's noted otherwise, the r²SCAN and rev-vdW-DF2 values are VASP's, shifted by our DFT code's difference from it on single points in r²SCAN. The HSE06 value comes from the same code and supercells as its levels, with no dispersion forces. The rev-vdW-DF2 value comes from single points in VASP on r²SCAN's structures and spins, at each charge within 0.5 eV of the lowest in r²SCAN. HSE06's and rev-vdW-DF2's formation energies haven't been checked against measurements.", "HSE06": {"no_value": "It isn't settled in this method."}, "rev-vdW-DF2": {"program": "VASP, shifted towards our DFT code", "charge": -1, "energy_eV": 0.3}, "agreement": {"on_the_sign": "they agree", "spread_eV": 0.07, "spread_as_percent_of_the_mean_size": 26}}, "explaining_quantities": {"about": "These are for the first supercell, and the charges that came out stable, except those whose energy is only an estimate. Each functional relaxes from the last one's structure, and stops once it's predicted to gain under 8 meV more (16 in r²SCAN, after its first step), so distances may be a few hundredths of an Å off its own minimum, or still the last one's. One k-point can split bonds that should be equal, by as much as 6% for a soft centre in a narrow gap, and so a splitting of that size doesn't show a real distortion. A guest's move off its site may be false too. Orbitals are Kohn–Sham ones at the supercell's one k-point, which misses the band edges, and count from that functional's own valence-band top with no correction for the cell's charge, so they aren't transition levels. The nearest atoms needn't all be bonded.", "HSE06": {"moments_and_shares": "Hirshfeld's and Voronoi's, in our DFT code", "by_charge": {"+2": {"is_settled": false, "nearest_atoms_Å": {"Ga": [1.98, 1.98, 2.38, 2.45], "N": [2.37]}, "largest_move_of_a_host_atom_Å": 1.92, "the_cell's_moment_μB": 1, "moment_on_the_guest_μB": 0.0, "highest_filled_orbital": {"eV": -0.07, "percent_on_the_guest": 1}, "lowest_empty_orbital": {"eV": 2.65, "percent_on_the_guest": 1}}, "-1": {"is_settled": false, "nearest_atoms_Å": {"Ga": [1.98, 1.98, 1.98], "N": [2.3, 2.3, 2.3, 2.42, 2.43, 2.43]}, "largest_move_of_a_host_atom_Å": 0.12, "the_cell's_moment_μB": 0, "highest_filled_orbital": {"eV": -0.09, "percent_on_the_guest": 1}, "lowest_empty_orbital": {"eV": 4.33, "percent_on_the_guest": 0}}}}, "DD-RSH-CAM": {"moments_and_shares": "Hirshfeld's and Voronoi's, in our DFT code", "by_charge": {"+2": {"is_settled": false, "nearest_atoms_Å": {"Ga": [1.97, 1.97, 2.37, 2.45], "N": [2.37]}, "largest_move_of_a_host_atom_Å": 1.92, "the_cell's_moment_μB": 1, "moment_on_the_guest_μB": 0.0, "highest_filled_orbital": {"eV": -0.03, "percent_on_the_guest": 1}, "lowest_empty_orbital": {"eV": 3.48, "percent_on_the_guest": 1}}, "-1": {"is_settled": false, "nearest_atoms_Å": {"Ga": [1.97, 1.97, 1.97], "N": [2.3, 2.3, 2.3, 2.42, 2.42, 2.42]}, "largest_move_of_a_host_atom_Å": 0.12, "the_cell's_moment_μB": 0, "highest_filled_orbital": {"eV": -0.11, "percent_on_the_guest": 0}, "lowest_empty_orbital": {"eV": 4.86, "percent_on_the_guest": 0}}}}}, "structure": {"host": {"relaxed_in": "r²SCAN", "relaxed_by": "our DFT code", "cell": {"a": 3.184, "c": 5.184}, "sites": [["Ga", "2b", "1/3", "2/3", 0], ["N", "2b", "1/3", "2/3", 0.3768]], "starting_structure": "a calculated one from the Materials Project"}, "defect_in_r²SCAN": {"supercell_vectors_Å": [[9.552, 0.0, 0.0], [4.776, 8.272, 0.0], [0.0, 0.0, 10.369]], "the_16_nearest_atoms_from_the_guest_by_charge_Å": {"+2, not settled": [["Ga", 1.45, -1.24, 0.53], ["Ga", -0.35, 1.88, 0.53], ["Ga", 0.04, 0.02, -2.37], ["N", -1.42, -0.82, -1.71], ["Ga", -2.11, -1.22, 0.24], ["N", 2.83, -0.2, -0.24], ["N", 1.24, 2.55, -0.24], ["N", -0.35, 1.65, 2.41], ["N", 1.26, -1.13, 2.41], ["Ga", -0.36, -0.21, 2.97], ["N", -1.92, -1.11, 2.22], ["N", -1.96, 2.51, -0.24], ["N", 1.2, -2.96, -0.24], ["Ga", 2.84, 1.64, 0.41], ["N", 1.35, -1.15, -2.88], ["N", -0.33, 1.74, -2.88]], "-1, not settled": [["Ga", 0.0, 1.82, -0.8], ["Ga", 1.58, -0.91, -0.8], ["Ga", -1.58, -0.91, -0.8], ["N", 0.0, 1.94, 1.22], ["N", -1.68, -0.97, 1.22], ["N", 1.68, -0.97, 1.22], ["N", 1.65, 0.95, -1.51], ["N", -1.65, 0.95, -1.51], ["N", 0.0, -1.9, -1.51], ["Ga", 1.58, 0.91, 1.77], ["Ga", -1.58, 0.91, 1.77], ["Ga", 0.0, -1.82, 1.77], ["Ga", 0.0, -3.68, -0.82], ["Ga", -3.19, 1.84, -0.82], ["Ga", 3.19, 1.84, -0.82], ["N", 3.18, 1.84, 1.14]]}}}, "notes": {"on all the methods": ["Charges from +2 to −1 were calculated, in a supercell of 72 atoms whose images lie 9.6 Å apart. There, at one mean-value k-point, away from Γ, VASP relaxed 42 defect structures with PBEsol, and then, with r²SCAN, the best at each charge that the defect held. A relaxation stops, often at its first step in the second functional, once it is predicted to gain under 4 meV more in the first or 8 meV in the second (16 after its first step), and that gain is counted. One that runs out of steps may have up to 50 meV left. The size correction (after Kumagai and Oba) uses a static permittivity of 9.6 to 10.6 by axis. Of the structures in PBEsol, 24 began from random places, at charges of +1 and −1, and four of these came to no usable end. Where PBEsol left other forms near the best there, the lowest few were relaxed in r²SCAN too. Last, six in PBEsol began from the best structure of a nearby charge. That stage found no clearly lower state that is counted. Since the first supercell's size can decide between close structures, one more of them, at a charge of +1, was relaxed in r²SCAN in a larger one too. No clearly lower state came of that. After all that, one more structure was supplied, since other runs of ours suggested a lower state or a further stable charge. At +2 there was one that we had reached by relaxations, at this charge or others, from a structure that a separate search of ours by DFT had found for the same defect in another supercell. That one was relaxed in r²SCAN in the first supercell and, if it was sound there, in the larger one, which decides. At +2 it gave the only state that the defect holds by itself in r²SCAN. This study's search in PBEsol hadn't reached +2. Each form that we had reached so was also tried in PBEsol at any nearby charge where it seemed promising, and only the best were supplied.", "But for what was supplied, only its likeliest places and some random ones were calculated, so a lower one may have been missed.", "A guest that takes a host atom's site, and leaves that atom between the others, can count as this defect too, but the search often misses such forms. The values aren't compared with those of the two as separate defects, which may cost less.", "At a charge of +2 it has in effect taken one N's site in the first supercell, so the atom without a site is the host's.", "Only the nearest neighbours are listed, so longer bonds may be left out.", "Every value leaves out spin–orbit coupling, which in r²SCAN hardly changes the host's gap.", "The host was relaxed with its symmetry kept. On a coarser k-mesh that both codes took, VASP's gap with the supercell's PAW files differs from our DFT code's in HSE06 by −0.009 eV (−0.3%), and in DD-RSH-CAM by −0.003 eV (−0.1%).", "DD-RSH-CAM's share of exact exchange comes from the electronic permittivity in r²SCAN, and wasn't made self-consistent. Fitted to the screening in the random-phase approximation on r²SCAN's bands, its inverse range is 1.44 Å⁻¹.", "The search can still miss a lower structure. In 91 settled defects of a random sample, twelve further random starting structures at each charge that they held lowered the least energy at some Fermi level by over 0.1 eV in 11, in r²SCAN's first supercell. The median of those falls was 0.4 eV (17% of the gap), and the largest 1.9 eV. Counting unstable charges too, 27 of 424 states fell by over 0.1 eV. This record's values include no such further random structures.", "To scale any error here, 0.1 eV is 3.1% of this crystal's gap in HSE06. The tests and other runs of ours that the methods' notes cite mostly used earlier builds of the programs."], "on HSE06": ["Our DFT code then relaxed the perfect cell and five of the defect's structures in HSE06, on the same lattice. The perfect cell's atoms hardly moved. The valence-band top and the gap of 3.21 eV are HSE06's by our DFT code for the crystal's own cell, whose atoms were relaxed likewise, but on a k-mesh and with its symmetry kept. That hardly changed the gap.", "The study in r²SCAN has these doubts. The closed shell at a charge of +1 came out unstable beside a stable open one, from whose structure it may not have been started. So a lower form or spin of it may have been missed, and its energy and levels aren't settled. The hybrid started only from what was supplied, and from that study's structures, so a level beside a charge of +1 isn't settled here either.", "At each structure's end our DFT code searched for a lower electronic state, with the net spin free. The atoms were held in that search, so it can miss a state that is lower only once they have moved. For the states that count it found none more than 0.03 eV lower.", "Last, this hybrid relaxed the defect straight from each supplied structure. At +2 that gave the state that counts, whose gain on relaxing is from there.", "With r²SCAN, VASP also relaxed the states that are stable or nearly so in a larger supercell, of 140 atoms whose images lie 12.2 Å apart, and corrected them likewise. That changed their energies by −0.20 eV at +2, −0.03 eV at +1, −0.02 eV at 0 and −0.05 eV at −1. HSE06 wasn't run in that cell, and its energies at those charges are given the same changes. Any other charge takes the change of the nearest one that was repeated without a trapped carrier. Where its own hole is spread and not trapped, that state takes the change of the one without it.", "As the Fermi level rises through the gap, the defect's charge seems to go from +2 to −1. (+2/−1) isn't settled, and came out 0.95 eV above the valence-band top and 2.26 eV below the conduction-band bottom. It takes more than one electron at once (negative U), and there the charge +1 lies 0.44 eV higher and 0 lies 0.28 eV higher.", "Counting from the valence-band top, the study from r²SCAN's energies, in the same gap, has (+2/−1) at 0.88 eV. Not all of that study's levels are settled.", "At a charge of −1, it has 3 Ga at 1.98 Å and 3 N at 2.30 Å. At a charge of +2, with one unpaired electron and 56% of the atoms' spin on one N, it has 3 Ga at 1.98 to 2.38 Å and 1 N at 2.37 Å, and one N atom has moved 1.9 Å away from it, and two N have formed a bond of 1.38 Å.", "At a charge of +1 it can rearrange, but the best such structure that was found misses being stable by 0.44 eV where it comes nearest: it has 1 N at 1.47 Å, and one Ga atom has moved 0.7 Å away from it.", "The defect's own relaxation in HSE06 gained 0.02 eV at +2, 0.03 eV at +1, 0.02 eV at 0 and 0.01 eV at −1.", "The following capture's numbers are only for information, and aren't settled, since one of its two states isn't counted as stable. At a charge of 0 the defect can capture an electron from the conduction-band bottom, which frees 2.54 eV. The atoms then move, by 5.2 amu^½ Å in mass-weighted distance, and give 1.79 eV to phonons, so the emission peaks at 0.74 eV. Of that relaxation, 0.16 eV is the correction for the cell's size, mostly for the ions' polarisation beyond it. The motion and its forces are only those within the cell. By the forces that set off that motion, the phonons' mean energy is 41 meV, and so the Huang–Rhys factor is 44. That makes the band 0.63 eV wide at half its height in the cold, and 0.78 eV at 300 K. The two states' parabolas cross 0.08 eV up, which is the classical barrier to capture without light. Any error in HSE06's gap passes into these energies. This capture is at the level (0/−1), 0.67 eV above the valence-band top and 2.54 eV below the conduction-band bottom. That isn't among the levels above, since the state at a charge of 0 misses being stable by 0.28 eV where it comes nearest. In that state, with one unpaired electron and 70% of the atoms' spin on one N, it has 3 Ga at 1.88 to 2.27 Å and 1 N at 2.16 Å.", "The study stops at a charge of +2, though the defect may have more electrons to lose. So a level may be missing where the Fermi level is low.", "HSE06 often makes so wide a gap too narrow, by a few tenths of an eV or, in the widest, by over 2 eV, so levels may lie further from one edge or both than is given, and one just inside the true gap may be missed.", "The search can miss holes that are trapped on separate anions, and the hybrid was given a further start for them only where its notes say so, on one choice of atoms. So a state with several holes may lie lower than any here, by some tenths of an eV or more, which would move or add levels on the valence band's side."], "on DD-RSH-CAM": ["Our DFT code then relaxed the perfect cell and five of the defect's structures in DD-RSH-CAM, on the same lattice. The perfect cell's atoms hardly moved. The valence-band top and the gap of 3.63 eV are DD-RSH-CAM's by our DFT code for the crystal's own cell, whose atoms were relaxed likewise, but on a k-mesh and with its symmetry kept. That hardly changed the gap. DD-RSH-CAM's share of exact exchange falls from 100% at short range to 18% at long range, which is the inverse of the crystal's electronic permittivity, and is half way between at 0.3 Å.", "The study in r²SCAN has these doubts. The closed shell at a charge of +1 came out unstable beside a stable open one, from whose structure it may not have been started. So a lower form or spin of it may have been missed, and its energy and levels aren't settled. The hybrid started only from what was supplied, and from that study's structures, so a level beside a charge of +1 isn't settled here either.", "At each structure's end our DFT code searched for a lower electronic state, with the net spin free. The atoms were held in that search, so it can miss a state that is lower only once they have moved. For the states that count it found none more than 0.03 eV lower.", "Last, this hybrid relaxed the defect straight from each supplied structure. At +2 that gave the state that counts, whose gain on relaxing is from there.", "With r²SCAN, VASP also relaxed the states that are stable or nearly so in a larger supercell, of 140 atoms whose images lie 12.2 Å apart, and corrected them likewise. That changed their energies by −0.20 eV at +2, −0.03 eV at +1, −0.02 eV at 0 and −0.05 eV at −1. DD-RSH-CAM wasn't run in that cell, and its energies at those charges are given the same changes. Any other charge takes the change of the nearest one that was repeated without a trapped carrier. Where its own hole is spread and not trapped, that state takes the change of the one without it.", "As the Fermi level rises through the gap, the defect's charge seems to go from +2 to −1. (+2/−1) isn't settled, and came out 1.32 eV above the valence-band top and 2.31 eV below the conduction-band bottom. It takes more than one electron at once (negative U), and there the charge +1 lies 0.46 eV higher and 0 lies 0.22 eV higher.", "Counting from the valence-band top, the study from r²SCAN's energies, in HSE06's gap of 3.2 eV, has (+2/−1) at 0.88 eV. That puts (+2/−1) 2.33 eV below HSE06's conduction-band bottom. Not all of that study's levels are settled.", "At a charge of −1, it has 3 Ga at 1.97 Å and 3 N at 2.30 Å. At a charge of +2, with one unpaired electron and 59% of the atoms' spin on one N, it has 3 Ga at 1.97 to 2.37 Å and 1 N at 2.37 Å, and one N atom has moved 1.9 Å away from it, and two N have formed a bond of 1.38 Å.", "At a charge of +1 it can rearrange, but the best such structure that was found misses being stable by 0.46 eV where it comes nearest: it has 1 N at 1.46 Å, and one Ga atom has moved 0.7 Å away from it.", "The defect's own relaxation in DD-RSH-CAM gained 0.02 eV at +2, 0.05 eV at +1, 0.03 eV at 0 and 0.02 eV at −1.", "The following capture's numbers are only for information, and aren't settled, since one of its two states isn't counted as stable. At a charge of 0 the defect can capture an electron from the conduction-band bottom, which frees 2.53 eV. The atoms then move, by 5.3 amu^½ Å in mass-weighted distance, and give 1.88 eV to phonons, so the emission peaks at 0.65 eV. Of that relaxation, 0.16 eV is the correction for the cell's size, mostly for the ions' polarisation beyond it. The motion and its forces are only those within the cell. By the forces that set off that motion, the phonons' mean energy is 41 meV, and so the Huang–Rhys factor is 46. That makes the band 0.65 eV wide at half its height in the cold, and 0.80 eV at 300 K. The two states' parabolas cross 0.06 eV up, which is the classical barrier to capture without light. Any error in DD-RSH-CAM's gap passes into these energies. This capture is at the level (0/−1), 1.10 eV above the valence-band top and 2.53 eV below the conduction-band bottom. That isn't among the levels above, since the state at a charge of 0 misses being stable by 0.22 eV where it comes nearest. In that state, with one unpaired electron and 72% of the atoms' spin on one N, it has 3 Ga at 1.87 to 2.26 Å and 1 N at 2.17 Å.", "The study stops at a charge of +2, though the defect may have more electrons to lose. So a level may be missing where the Fermi level is low.", "The search can miss holes that are trapped on separate anions, and the hybrid was given a further start for them only where its notes say so, on one choice of atoms. So a state with several holes may lie lower than any here, by some tenths of an eV or more, which would move or add levels on the valence band's side."]}, "run_times": ["HSE06 single point, with a search for lower states, in our DFT code (72 atoms): 219 s on 8 vCPUs (AMD EPYC).", "HSE06 relaxation, with a search for lower states, in our DFT code (72 atoms): 105 s on 8 vCPUs (AMD EPYC).", "HSE06 band edges of the host in our DFT code, 2 runs (4 atoms): 6 to 22 s each on 16 vCPUs (AMD EPYC, Intel Xeon).", "HSE06 relaxation of the host's own cell in our DFT code (4 atoms): 14 s on 8 vCPUs (Intel Xeon).", "HSE06 relaxation, with a search for lower states, in our DFT code, 4 runs (73 atoms): 16 to 20 s each on one H200.", "DD-RSH-CAM single point, with a search for lower states, in our DFT code (72 atoms): 351 s on 8 vCPUs (AMD EPYC).", "DD-RSH-CAM relaxation, with a search for lower states, in our DFT code (72 atoms): 162 s on 8 vCPUs (AMD EPYC).", "DD-RSH-CAM band edges of the host in our DFT code, 2 runs (4 atoms): 8 to 29 s each on 16 vCPUs (AMD EPYC, Intel Xeon).", "DD-RSH-CAM relaxation of the host's own cell in our DFT code (4 atoms): 15 s on 8 vCPUs (AMD EPYC).", "DD-RSH-CAM relaxation, with a search for lower states, in our DFT code, 4 runs (73 atoms): 23 to 30 s each on one H200.", "HSE06 relaxation, with a search for lower states, in our DFT code (73 atoms): 19 s on one H100.", "HSE06 single point, with a search for lower states, in our DFT code (73 atoms): 13 s on one H200.", "DD-RSH-CAM relaxation, with a search for lower states, in our DFT code (73 atoms): 25 s on one H100.", "DD-RSH-CAM single point, with a search for lower states, in our DFT code (73 atoms): 13 s on one H200.", "HSE06 single point of a reference in our DFT code (2 atoms): 5 s on 8 vCPUs (AMD EPYC).", "r²SCAN single point, with a search for lower states, in our DFT code, 3 runs (72 to 73 atoms): 38 to 106 s each on 8 vCPUs (AMD EPYC, AMD EPYC 9755, Intel Xeon).", "r²SCAN single point of a reference in our DFT code (2 atoms): 5 s on 8 vCPUs (AMD EPYC)."]}